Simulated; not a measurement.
{"formula": "NiCo3O8", "space_group": "R-3m", "property": "dielectric response", "method": {"name": "r²SCAN+U+rVV10 (U = 2.4 eV on Ni and 2.3 eV on Co) finite displacements for the vibrations and the Born charges, by forces and Berry phases, and HSE06 perturbation theory for the electronic permittivity, at 0 K, in its magnetic order and averaged over that order's domains", "program": "dft", "known_error": "In our tests of this method on magnetic insulators in which HSE06 gave a value, most of them with a U, the electronic permittivity was typically 5% from the measured one (12 crystals, whose mean errors reached 10%), and the static one typically 7% (15, many measured at room temperature, whose mean errors reached 21%), but no tested crystal was made of layers or chains."}, "notes": ["Perturbation theory here doesn't take r²SCAN with spin, so the electronic permittivity is HSE06's, on the same structure.", "The indices and the reflectance, at normal incidence, hold well below the gap and above the vibrations, and the polarisability is by Clausius and Mossotti's relation. A single permittivity is a mean over directions, and the single index and the reflectance follow from the mean electronic permittivity. The principal indices are listed lowest first, and the birefringence is their spread.", "Tensors have x along a and y in the plane of a and b, and a Born tensor is that of the atom at its site's listed position, with a row for each direction of the field. An element's sites are numbered in the structure's order.", "The listed frequencies are harmonic, at Γ and transverse, with each degenerate set given once. Stability away from Γ wasn't calculated.", "The remaining notes are on the crystal's structure and ground state.", "In our tests on oxides, the gap in r²SCAN with a U missed measured ones by 0.5 eV on average, and was about as often too wide as too narrow.", "r²SCAN+U+rVV10 can choose the wrong magnetic order, or give one to a crystal that really has none."], "caution": "Some of these results are doubtful; see the notes after them.", "values": {"static_permittivity": 11.6, "electronic_permittivity": 8.31, "ionic_permittivity": 3.3, "refractive_index": 2.88, "principal_refractive_indices": [1.808, 3.291, 3.291], "birefringence": 1.484, "reflectance_below_the_gap": 0.235, "electronic_polarisability_Å3_per_formula_unit": 20.0, "static_permittivity_tensor": [[15.7, 0, 0], [0, 15.7, 0], [0, 0, 3.5]], "electronic_permittivity_tensor": [[10.8, 0, 0], [0, 10.8, 0], [0, 0, 3.27]], "born_charges_e": [{"site": "Ni", "mean": 3.04, "tensor": [[4.25, 0, 0], [0, 4.25, 0], [0, 0, 0.61]]}, {"site": "Co", "mean": 3.57, "tensor": [[4.71, 0, 0], [0, 4.91, 0.1], [0, 0, 1.1]]}, {"site": "O1", "mean": -1.75, "tensor": [[-2.35, 0, 0], [0, -2.35, 0], [0, 0, -0.56]]}, {"site": "O2", "mean": -1.71, "tensor": [[-2.31, -0.04, 0.02], [-0.04, -2.36, -0.01], [0.01, -0.01, -0.46]]}], "infrared_active_frequencies_cm-1": [214, 235, 316, 435, 437, 566, 578, 579, 606, 615, 631, 650], "permittivity_that_each_adds": [0.01, 0.01, 0.02, 0.01, 0.0, 0.13, 0.02, 0.07, 2.99, 0.03, 0.01, 0.01], "other_optical_frequencies_cm-1": [315, 429, 440, 443, 485, 539, 551, 596, 619, 619], "highest_polar_longitudinal_frequency_cm-1": 726}, "structure": {"cell": {"a": 5.595, "c": 13.104}, "sites": [["Ni", "3a", 0, 0, 0], ["Co", "9e", 0.5, 0, 0], ["O", "6c", 0, 0, 0.2627], ["O", "18h", 0.1657, 0.8343, 0.0712]], "relaxed_in": "r²SCAN+U+rVV10 (U = 2.4 eV on Ni and 2.3 eV on Co)", "starting_structure": "a calculated one from the Materials Project"}, "ground_state": {"method": "r²SCAN+U+rVV10", "program": "dft", "energy_above_hull_meV_per_atom": 189, "magnetic_order": "antiferromagnetic"}, "notes_on_the_results": {"notes": ["Of the 3.30 that the ions add to the mean permittivity, 2.99 comes from the vibration at 606 cm⁻¹ (kinetic energy 66% O and 27% Co). The lowest vibration that adds 0.1 or more is at 566 cm⁻¹ (83% O and 16% Co), and adds 0.13. The polar vibrations' mean frequency, weighted by what each adds and taken over inverse squares, is 603 cm⁻¹.", "The lowest optical vibration's kinetic energy is 81% Co and 19% O, and the highest one's 63% O, 20% Ni and 17% Co.", "Where the gap without exact exchange is narrow or closed, as it is here, HSE06's electronic permittivity can be far off.", "The structure's symmetry forbids piezoelectricity.", "For comparison, the crystal was relaxed again and calculated wholly in PBEsol, with a U of 3.32 eV on Co and 6.2 eV on Ni, without dispersion forces. Its volume there is 11.5% larger. Its gap on the k-mesh is then 0.97 eV. That gives a mean electronic permittivity of 8.77 and a static one of 11.5, with the lowest vibration at 207 cm⁻¹. That relaxation, and any run in PBEsol with phonons or Berry phases, count in this record's times, but not in its values.", "The remaining notes are on the crystal's structure and ground state.", "In its magnetic order, a distortion strains the crystal by up to 0.4%, which is averaged out in the structure that is given."]}, "run_times": {"this_property": ["r²SCAN+U+rVV10 finite-difference Γ-point phonons with their ground state (24 atoms, 64 k-points, spin-polarised): 33 min on 16 vCPUs (Intel Xeon).", "r²SCAN+U+rVV10 single point with Berry-phase polarisation, 22 runs (24 atoms, 6×6×6 k-mesh, spin-polarised): 43 s to 3.7 min each on 16 vCPUs, summing to 47 min.", "HSE06 single point (24 atoms, 24 k-points, spin-polarised): 8.1 min on 16 vCPUs (AMD EPYC).", "HSE06 DFPT permittivity and Born charges with their ground state (24 atoms, 24 k-points, further k-points of its own for the field's response, spin-polarised): 14 min on 32 vCPUs (Intel Xeon).", "PBEsol+U single point, 4 runs (24 atoms, spin-polarised): from 7 s (24 k-points, light settings) to 23 s (48 k-points) on 4 vCPUs (AMD EPYC), summing to 53 s.", "PBEsol+U single point (24 atoms, 192 k-points, spin-polarised): 15 s on 16 vCPUs (AMD EPYC).", "PBEsol+U search for the lowest filling of the orbitals, 2 runs (24 atoms, 15 k-points, spin-polarised, light settings): 9 to 71 s each on 4 vCPUs (AMD EPYC).", "PBEsol+U relaxation, 3 runs (24 atoms, spin-polarised): from 12 s (72 k-points, 2 steps) to 30 s (98 k-points, 11 steps) on 16 vCPUs (AMD EPYC), summing to 66 s.", "PBEsol+U single point with band energies, 3 runs (24 atoms, 160 k-points, spin-polarised): from 15 s (bands at 43 k-points) to 43 s (bands at 161 k-points) on 16 vCPUs, summing to 75 s.", "PBEsol+U DFPT Γ-point phonons, permittivity and Born charges with their ground state (24 atoms, 100 k-points, further k-points of its own for the field's response, spin-polarised): 11 min on 16 vCPUs (Intel Xeon).", "Together these used 34 vCPU-hours."]}}